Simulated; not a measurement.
{"formula": "CaSn2Sb2", "space_group": "R-3m", "property": "orbital make-up of the electronic states", "method": {"name": "r²SCAN+rVV10, with Löwdin's projections of the states", "program": "our DFT code", "known_error": "In our tests on 61 crystals, our DFT code and VASP agreed within 0.05 eV on a centre and 1 point on a share nine times in ten, but another choice of orbitals often changes a share by 10 to 60% of itself, and typically moves a centre by 0.1 eV, or by 0.3 for an early metal's d and 0.7 for a metal's p."}, "notes": ["Our DFT code projects the states on free atoms' orbitals, made orthogonal by Löwdin's method, and our own script averages over energy, so counts and shares are approximate.", "A shell's centre is the mean energy of the middle 80% of its filled states, over all its element's atoms, and its marks are the means around their 10% and 90% points. Its count includes its share of the bonds, so a formally empty shell has one too.", "Energies are from the Fermi level, and states are counted down to −17 eV. A shell may have gaps between its marks, so its centre is a mean and needn't be a level. Weight in a distant band can pull a mark far out, and the centre too.", "Densities of states are of both spins, and are converged to about 5%, except beside narrow peaks and in dips. Those at the Fermi level are averaged over about 0.1 eV, so beside a steep edge they take in its tail.", "The rest of the states lies in shells that aren't named, such as most elements' outer s, or in no orbital, as between the atoms. Most metals' empty p shells aren't projected on, so their neighbours' counts and shares take in part of that weight.", "The empty d shell of Ca is projected on for the shares, and not for the counts.", "The d shell of Ca is wide enough to take in part of the neighbours' states, so its weight at the Fermi level can be too high.", "These states are calculated without spin–orbit coupling, which would split Sb 5p and Sn 5p."], "structure": {"cell": {"a": 4.416, "c": 26.991}, "sites": [["Ca", "3a", 0, 0, 0], ["Sn", "6c", 0, 0, 0.2059], ["Sb", "6c", 0, 0, 0.4056]], "relaxed_in": "r²SCAN+rVV10", "starting_structure": "a calculated one from the Alexandria database"}, "values": {"filled_shells": {"Sn 5s": {"electrons_per_atom": 1.7, "centre_eV": -7.34, "lower_mark_eV": -11.0, "upper_mark_eV": -2.1}, "Sn 5p": {"electrons_per_atom": 2.3, "centre_eV": null, "lower_mark_eV": null, "upper_mark_eV": -1.8}, "Sb 5s": {"electrons_per_atom": 1.7, "centre_eV": -9.98, "lower_mark_eV": -11.4, "upper_mark_eV": -6.4}, "Sb 5p": {"electrons_per_atom": 4.0, "centre_eV": -3.1, "lower_mark_eV": -6.3, "upper_mark_eV": -1.5}}, "states_at_the_fermi_level_per_eV_per_atom": 0.061, "mean_states_per_eV_per_atom_in_ranges_from_the_fermi_level": {"−1.5 to 0 eV": 0.18, "−0.3 to 0 eV": 0.033, "0 to 0.3 eV": 0.12, "0 to 1.5 eV": 0.81}, "shares_at_the_fermi_level_percent": {"Sn 5p": 34, "Sb 5p": 24, "Sn 5s": 14, "Sb 5s": 6, "Ca 3d": 6, "the rest": 16}, "states_at_the_fermi_level_per_eV_per_atom_of_its_element": {"Ca 3d": 0.019, "Sn 5s": 0.021, "Sn 5p": 0.052, "Sb 5s": 0.01, "Sb 5p": 0.037}}, "ground_state": {"method": "r²SCAN+rVV10", "program": "our DFT code", "energy_above_hull_meV_per_atom": 0, "magnetic_order": "none"}, "notes_on_the_results": {"notes": ["Part of Sn 5p lies far down, among the s bands, which pull its lower mark down to −9.7 eV, and can pull its centre too, which comes out at −4.11 eV, so neither is given as a value.", "Within 1.5 eV of the Fermi level the density of states, per eV and atom and averaged over about 0.1 eV, is highest (1.34) at +1.15 eV. Within 1.5 eV of the Fermi level it is lowest (0.031) at −0.15 eV."]}, "run_times": {"this_property": ["Our DFT code, r²SCAN+rVV10 single point with density of states, 2 runs (5 atoms, 9×9×9 k-mesh, 17×17×17 k-mesh for the density of states): 19 to 26 s each on 16 vCPUs (AMD EPYC).", "Of these, the runs added for the analysis of the shells (methods run: r²SCAN+rVV10) used 6.9 vCPU-minutes.", "Of these, the runs added for the analysis of the Fermi level (methods run: r²SCAN+rVV10) used 5.1 vCPU-minutes.", "A calculation may also rest on runs that weren't added for it."]}}